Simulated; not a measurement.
{"series": "Ions by the loss of Br from CrOₙBr2, in the gas", "what_changes": "the number of O ligands, n", "about": "These values are gathered from the members' own records, and the series may have further members that aren't given here. A pair of members is compared in the methods that have both. The methods disagree on it if two put it in opposite orders, each by more than any stated margin, and it's otherwise too close to tell if one is within that margin. Signs are counted likewise. A percentage is null where the mean size is within the margin. Agreement between methods doesn't show that they're right.", "quantities": [{"quantity": "the threshold at 0 K of dissociative attachment, with the electron on what is lost, in eV", "methods_and_checks": ["A threshold is the least energy that an electron has to bring for the parts at rest, with no barrier or resonance calculated, and a negative one means that the step gives out energy. Single points in PySCF, in a triple-zeta basis with diffuse functions (quadruple zeta for CCSD(T)), on ωB97X-D3(BJ) structures, with a shared spin–orbit shift and, unless the value is vertical, zero-point energy. A member may never have been made. Each ion has the lowest form that any start reached. Other isomers weren't searched for, and may lie lower. Thresholds of attachment aren't checked against measurements."], "members": [{"member": "e⁻ + CrBr2 → CrBr + Br⁻", "ωB97M-V": -0.14, "PBE0-D3(BJ)": -0.12, "r²SCAN-D4": -0.08, "B2GP-PLYP-D3(BJ)": -0.13, "CCSD(T)": 0.02}, {"member": "e⁻ + CrOBr2 → CrOBr + Br⁻", "note": "In the reference determinant of CCSD(T), CrOBr2 is a mixture of spins (⟨S²⟩ is 2.16, against 2.00 for a pure triplet), which makes CCSD(T) and B2GP-PLYP-D3(BJ) less sure. In the reference determinant of B2GP-PLYP-D3(BJ), CrOBr is a mixture of spins (⟨S²⟩ is 4.23, against 3.75 for a pure quartet), which makes B2GP-PLYP-D3(BJ) less sure.", "ωB97M-V": -0.39, "PBE0-D3(BJ)": -0.27, "r²SCAN-D4": -0.06, "B2GP-PLYP-D3(BJ)": 0.29, "CCSD(T)": -0.13}, {"member": "e⁻ + CrO2Br2 → CrO2Br + Br⁻", "note": "ωB97M-V is 0.76 eV from CCSD(T) for this value, so the main value is unsure. CCSD(T) is unsure, since its triples move it by 1.09 eV for this value. Its own record has more doubts.", "ωB97M-V": -1.14, "PBE0-D3(BJ)": -0.89, "r²SCAN-D4": -0.46, "B2GP-PLYP-D3(BJ)": 0.61, "CCSD(T)": -0.38}], "agreement": {"margin": 0.05, "all methods": {"on_each_member's_sign": {"agree": 0, "disagree": 2, "too_close_to_tell": 1}, "on_each_pair's_order": {"agree": 0, "disagree": 3}}, "PBE0-D3(BJ) against ωB97M-V": {"on_each_member's_sign": {"agree": 3, "disagree": 0}, "on_each_pair's_order": {"agree": 3, "disagree": 0}, "mean_difference": 0.13, "mean_absolute_difference_as_percent_of_the_mean_size": 23.4, "mean_absolute_difference_in_changes_between_members_as_percent_of_their_mean_size": 23.0}, "r²SCAN-D4 against ωB97M-V": {"on_each_member's_sign": {"agree": 3, "disagree": 0}, "on_each_pair's_order": {"agree": 2, "disagree": 0, "too_close_to_tell": 1}, "mean_difference": 0.357, "mean_absolute_difference_as_percent_of_the_mean_size": 64.1, "mean_absolute_difference_in_changes_between_members_as_percent_of_their_mean_size": 62.0}, "B2GP-PLYP-D3(BJ) against ωB97M-V": {"on_each_member's_sign": {"agree": 1, "disagree": 2}, "on_each_pair's_order": {"agree": 0, "disagree": 3}, "mean_difference": 0.813, "mean_absolute_difference_as_percent_of_the_mean_size": 146.1, "mean_absolute_difference_in_changes_between_members_as_percent_of_their_mean_size": 174.0}, "CCSD(T) against ωB97M-V": {"on_each_member's_sign": {"agree": 2, "disagree": 0, "too_close_to_tell": 1}, "on_each_pair's_order": {"agree": 3, "disagree": 0}, "mean_difference": 0.393, "mean_absolute_difference_as_percent_of_the_mean_size": 70.7, "mean_absolute_difference_in_changes_between_members_as_percent_of_their_mean_size": 60.0}}}, {"quantity": "the threshold at 0 K of dissociative ionisation, in eV", "methods_and_checks": ["A threshold is the least energy that an electron has to bring for the parts at rest, with no barrier or resonance calculated, and a negative one means that the step gives out energy. Single points in PySCF, in a triple-zeta basis with diffuse functions (quadruple zeta for CCSD(T)), on ωB97X-D3(BJ) structures, with a shared spin–orbit shift and, unless the value is vertical, zero-point energy. A member may never have been made. Each ion has the lowest form that any start reached. Other isomers weren't searched for, and may lie lower. The check that follows covers only the members that are marked as within it. On 16 measured thresholds of dissociative ionisation (of halomethanes, three hydrides and three carbonyls), ωB97M-V is off by a mean of 0.25 eV (2.1%), which passes the limit of 3% that was set beforehand, as do its trends."], "members": [{"member": "e⁻ + CrBr2 → CrBr⁺ + Br + 2 e⁻", "note": "In r²SCAN-D4, CrBr⁺ slid away from the electronic state that it started in.", "ωB97M-V": 11.25, "PBE0-D3(BJ)": 11.42, "r²SCAN-D4": 11.51, "B2GP-PLYP-D3(BJ)": 11.34, "CCSD(T)": 11.46}, {"member": "e⁻ + CrOBr2 → CrOBr⁺ + Br + 2 e⁻", "note": "The methods disagree on the spin of CrOBr⁺: the singlet is lower in B2GP-PLYP-D3(BJ), by up to 0.43 eV. The relaxed CrOBr⁺ is taken as the triplet in every method. In the reference determinant of CCSD(T), CrOBr2 is a mixture of spins (⟨S²⟩ is 2.16, against 2.00 for a pure triplet), which makes CCSD(T) and B2GP-PLYP-D3(BJ) less sure. Its own record has more doubts.", "ωB97M-V": 12.03, "PBE0-D3(BJ)": 12.13, "r²SCAN-D4": 12.27, "B2GP-PLYP-D3(BJ)": 12.45, "CCSD(T)": 12.16}, {"member": "e⁻ + CrO2Br2 → CrO2Br⁺ + Br + 2 e⁻", "note": "The methods disagree on the spin of CrO2Br⁺: the triplet is lower in ωB97M-V, by up to 0.12 eV. The relaxed CrO2Br⁺ is taken as the singlet in every method.", "ωB97M-V": 12.7, "PBE0-D3(BJ)": 12.86, "r²SCAN-D4": 12.98, "B2GP-PLYP-D3(BJ)": 12.71, "CCSD(T)": 12.73}], "agreement": {"margin": 0.05, "all methods": {"on_each_member's_sign": {"agree": 3, "disagree": 0}, "on_each_pair's_order": {"agree": 3, "disagree": 0}}, "PBE0-D3(BJ) against ωB97M-V": {"on_each_member's_sign": {"agree": 3, "disagree": 0}, "on_each_pair's_order": {"agree": 3, "disagree": 0}, "mean_difference": 0.143, "mean_absolute_difference_as_percent_of_the_mean_size": 1.2, "mean_absolute_difference_in_changes_between_members_as_percent_of_their_mean_size": 4.8}, "r²SCAN-D4 against ωB97M-V": {"on_each_member's_sign": {"agree": 3, "disagree": 0}, "on_each_pair's_order": {"agree": 3, "disagree": 0}, "mean_difference": 0.26, "mean_absolute_difference_as_percent_of_the_mean_size": 2.2, "mean_absolute_difference_in_changes_between_members_as_percent_of_their_mean_size": 2.8}, "B2GP-PLYP-D3(BJ) against ωB97M-V": {"on_each_member's_sign": {"agree": 3, "disagree": 0}, "on_each_pair's_order": {"agree": 3, "disagree": 0}, "mean_difference": 0.173, "mean_absolute_difference_as_percent_of_the_mean_size": 1.4, "mean_absolute_difference_in_changes_between_members_as_percent_of_their_mean_size": 28.3}, "CCSD(T) against ωB97M-V": {"on_each_member's_sign": {"agree": 3, "disagree": 0}, "on_each_pair's_order": {"agree": 3, "disagree": 0}, "mean_difference": 0.123, "mean_absolute_difference_as_percent_of_the_mean_size": 1.0, "mean_absolute_difference_in_changes_between_members_as_percent_of_their_mean_size": 12.4}}}, {"quantity": "the threshold at 0 K of dissociative attachment, with the electron on what remains, in eV", "methods_and_checks": ["A threshold is the least energy that an electron has to bring for the parts at rest, with no barrier or resonance calculated, and a negative one means that the step gives out energy. Single points in PySCF, in a triple-zeta basis with diffuse functions (quadruple zeta for CCSD(T)), on ωB97X-D3(BJ) structures, with a shared spin–orbit shift and, unless the value is vertical, zero-point energy. A member may never have been made. Each ion has the lowest form that any start reached. Other isomers weren't searched for, and may lie lower. Thresholds of attachment aren't checked against measurements."], "members": [{"member": "e⁻ + CrBr2 → CrBr⁻ + Br", "note": "The quintet of CrBr⁻ lies too close to its septet to be sure of its spin.", "ωB97M-V": 1.94, "PBE0-D3(BJ)": 1.9, "r²SCAN-D4": 1.94, "B2GP-PLYP-D3(BJ)": 1.96, "CCSD(T)": 2.04}, {"member": "e⁻ + CrOBr2 → CrOBr⁻ + Br", "note": "ωB97M-V is 0.43 eV from CCSD(T) for this value, so the main value is unsure. CCSD(T) is unsure, since its triples move it by 0.79 eV for this value. Its own record has more doubts.", "ωB97M-V": 0.8, "PBE0-D3(BJ)": 0.98, "r²SCAN-D4": 1.35, "B2GP-PLYP-D3(BJ)": 1.25, "CCSD(T)": 1.23}, {"member": "e⁻ + CrO2Br2 → CrO2Br⁻ + Br", "note": "ωB97M-V is 0.96 eV from CCSD(T) for this value, so the main value is unsure. CCSD(T) is unsure, since its triples move it by 1.41 eV for this value. Its own record has more doubts.", "ωB97M-V": -1.61, "PBE0-D3(BJ)": -1.2, "r²SCAN-D4": -0.31, "B2GP-PLYP-D3(BJ)": 0.82, "CCSD(T)": -0.65}], "agreement": {"margin": 0.05, "all methods": {"on_each_member's_sign": {"agree": 2, "disagree": 1}, "on_each_pair's_order": {"agree": 3, "disagree": 0}}, "PBE0-D3(BJ) against ωB97M-V": {"on_each_member's_sign": {"agree": 3, "disagree": 0}, "on_each_pair's_order": {"agree": 3, "disagree": 0}, "mean_difference": 0.183, "mean_absolute_difference_as_percent_of_the_mean_size": 14.5, "mean_absolute_difference_in_changes_between_members_as_percent_of_their_mean_size": 12.7}, "r²SCAN-D4 against ωB97M-V": {"on_each_member's_sign": {"agree": 3, "disagree": 0}, "on_each_pair's_order": {"agree": 3, "disagree": 0}, "mean_difference": 0.617, "mean_absolute_difference_as_percent_of_the_mean_size": 42.5, "mean_absolute_difference_in_changes_between_members_as_percent_of_their_mean_size": 36.6}, "B2GP-PLYP-D3(BJ) against ωB97M-V": {"on_each_member's_sign": {"agree": 2, "disagree": 1}, "on_each_pair's_order": {"agree": 3, "disagree": 0}, "mean_difference": 0.967, "mean_absolute_difference_as_percent_of_the_mean_size": 66.7, "mean_absolute_difference_in_changes_between_members_as_percent_of_their_mean_size": 67.9}, "CCSD(T) against ωB97M-V": {"on_each_member's_sign": {"agree": 3, "disagree": 0}, "on_each_pair's_order": {"agree": 3, "disagree": 0}, "mean_difference": 0.497, "mean_absolute_difference_as_percent_of_the_mean_size": 34.3, "mean_absolute_difference_in_changes_between_members_as_percent_of_their_mean_size": 24.2}}}]}